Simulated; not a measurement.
{"formula": "Ba2ScTaSe6", "space_group": "Fm-3m", "property": "orbital make-up of the electronic states", "method": {"name": "r²SCAN+rVV10, with Löwdin's projections of the states", "program": "our DFT code", "known_error": "In our tests on 61 crystals, our DFT code and VASP agreed within 0.05 eV on a centre and 1 point on a share nine times in ten, but another choice of orbitals often changes a share by 10 to 60% of itself, and typically moves a centre by 0.1 eV, or by 0.3 for an early metal's d and 0.7 for a metal's p."}, "notes": ["Our DFT code projects the states on free atoms' orbitals, made orthogonal by Löwdin's method, and our own script averages over energy, so counts and shares are approximate.", "A shell's centre is the mean energy of the middle 80% of its filled states, over all its element's atoms, and its marks are the means around their 10% and 90% points. Its count includes its share of the bonds, so a formally empty shell has one too.", "Energies are from the valence-band top, and states are counted down to −17 eV. A shell may have gaps between its marks, so its centre is a mean and needn't be a level. Weight in a distant band can pull a mark far out, and the centre too.", "The shares of the highest filled and the lowest empty state are means over any states that are degenerate with them. Those within 0.3 eV can differ, since a flatter band nearby can outweigh that state.", "The rest of the states lies in shells that aren't named, such as most elements' outer s, or in no orbital, as between the atoms. Most metals' empty p shells aren't projected on, so their neighbours' counts and shares take in part of that weight.", "The empty d shell of Ba is projected on for the shares, and not for the counts.", "The d shells of Ba and Sc are wide enough to take in part of the neighbours' states, so their weight in the filled states can be too high.", "These states are calculated without spin–orbit coupling, which would split Ba 5p, Se 4p and Ta 5d, and could mix or swap the make-up of the band edges.", "The remaining notes are on the crystal's structure and ground state.", "With spin–orbit coupling a gap in r²SCAN+rVV10 is usually too narrow, so it needn't be nearer the real one than the gap without."], "caution": "The crystal's structure or ground state is in some doubt; see the notes after the results.", "values": {"filled_shells": {"Ba 5p": {"electrons_per_atom": 6.0, "centre_eV": -13.5, "lower_mark_eV": -13.9, "upper_mark_eV": -12.8}, "Sc 3d": {"electrons_per_atom": 1.8, "centre_eV": null, "lower_mark_eV": null, "upper_mark_eV": -1.3}, "Ta 5d": {"electrons_per_atom": 3.7, "centre_eV": null, "lower_mark_eV": null, "upper_mark_eV": -2.2}, "Se 4p": {"electrons_per_atom": 4.9, "centre_eV": -2.65, "lower_mark_eV": -4.5, "upper_mark_eV": -0.8}}, "shares_within_0.3_eV_of_the_valence_band_top_percent": {"Se 4p": 95, "Ba 5d": 4, "the rest": 1}, "shares_within_0.3_eV_of_the_conduction_band_bottom_percent": {"Ta 5d": 56, "Sc 3d": 22, "Se 4p": 13, "Ba 5d": 5, "the rest": 4}, "shares_of_the_highest_filled_state_percent": {"Se 4p": 99, "the rest": 1}, "shares_of_the_lowest_empty_state_percent": {"Ta 5d": 55, "Sc 3d": 29, "Ba 5d": 7, "Se 4p": 7, "the rest": 3}}, "structure": {"cell": {"a": 10.294}, "sites": [["Ba", "8c", 0.25, 0.25, 0.25], ["Sc", "4a", 0, 0, 0], ["Ta", "4b", 0.5, 0.5, 0.5], ["Se", "24e", 0.2539, 0, 0]], "relaxed_in": "r²SCAN+rVV10", "starting_structure": "a calculated one from the Open Quantum Materials Database"}, "ground_state": {"method": "r²SCAN+rVV10", "program": "our DFT code", "energy_above_hull_meV_per_atom": 86, "magnetic_order": "none"}, "notes_on_the_results": {"notes": ["Part of Sc 3d lies far down, among the s bands, which pull its lower mark down to −9.4 eV, and can pull its centre too, which comes out at −3.30 eV, so neither is given as a value.", "Part of Ta 5d lies far down, among the s bands, which pull its lower mark down to −9.8 eV, and can pull its centre too, which comes out at −4.13 eV, so neither is given as a value.", "The highest energy at which Ba 5p holds most of the states is −13.11 eV, with no empty range between that and the next filled states.", "The remaining notes are on the crystal's structure and ground state.", "In r²SCAN+rVV10, a gap as narrow as this crystal's is often half the real one, or less."]}, "run_times": {"this_property": ["Our DFT code, r²SCAN+rVV10 single point with density of states, 2 runs (10 atoms, 5×5×5 k-mesh, 10×10×10 k-mesh for the density of states): 10 to 11 s each on 16 vCPUs.", "Of these, the runs added for the analysis of the shells (methods run: r²SCAN+rVV10) used 2.7 vCPU-minutes.", "Of these, the runs added for the analysis of the band edges (methods run: r²SCAN+rVV10) used 2.9 vCPU-minutes.", "A calculation may also rest on runs that weren't added for it."]}}